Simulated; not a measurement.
{"formula": "Y2GaSn2", "space_group": "C2/m", "property": "relaxed structure and formation energy", "method": {"name": "r²SCAN", "program": "dft", "known_error": "On alloys and other crystals with few anions or none in our tests, it missed measured formation enthalpies by 0.05 eV per atom and volumes by 1.5% on average. Its competing phases and elements may have used any of our builds. Put on one zero, their energies agreed within 0.13 meV per atom in nine of ten, but about one magnetic run in fifty ended in another state."}, "notes": ["The values with spin–orbit coupling rest on a further run, with no atom moved. All the others leave it out.", "The hull is built from a list of measured and predicted phases of these elements, in the same method. Most of those were relaxed by a learned potential and then loosely by DFT, which in a few left the potential's cell as it was.", "In our tests the cohesive energies of 22 transition metals missed by 0.4 eV per atom on average, and a compound carries its elements' errors in proportion.", "The states at the Fermi level are averaged over about 0.1 eV.", "A label such as Y1 counts that element's sites, in the structure's order.", "The formation energy is relative to hcp Y (ferromagnetic in r²SCAN, unlike the real metal; the moments lower that metal by about 40 meV per Y atom), α-Ga and grey Sn.", "Our list of phases has no other structure of this formula, so none was compared.", "r²SCAN puts grey tin, the reference for Sn, about 0.1 eV per atom too far below white tin, the metal (against the real difference in Mehl et al., arXiv:2010.07168). So a metal's formation energy can be about 0.1 eV too high for each Sn atom, as our fit to measured intermetallics also finds, with a wide scatter. That changes its energy above the hull only where elemental Sn is a competing phase."], "structure": {"cell": {"a": 11.494, "b": 4.38, "c": 11.387, "beta": 117.05}, "sites": [["Y", "4i", 0.0909, 0, 0.4032], ["Y", "4i", 0.3015, 0, 0.8391], ["Ga", "4i", 0.4705, 0, 0.2177], ["Sn", "4i", 0.0801, 0, 0.9335], ["Sn", "4i", 0.3509, 0, 0.3772]], "relaxed_in": "r²SCAN", "before_relaxation": {"source": "a guess, made by putting other elements into a known structure and scaling its cell", "space_group": "C2/m", "cell": {"a": 11.427, "b": 4.308, "c": 11.033, "beta": 112.33}, "sites": [["Y", "4i", 0.0909, 0, 0.4108], ["Y", "4i", 0.2984, 0, 0.8535], ["Ga", "4i", 0.4551, 0, 0.2046], ["Sn", "4i", 0.0611, 0, 0.9263], ["Sn", "4i", 0.3416, 0, 0.3604]]}}, "values": {"formation_energy_eV_per_atom": -0.682, "energy_above_hull_meV_per_atom": 83, "cohesive_energy_eV_per_atom": 4.2, "band_gap_eV": 0.0, "states_at_fermi_level_per_eV_per_atom": 0.31, "unenhanced_sommerfeld_coefficient_mJ_per_K2_per_mol_of_atoms": 0.72, "density_g_per_cm3": 6.31, "volume_Å3_per_atom": 25.53, "magnetic_order": "none", "formation_energy_with_spin_orbit_eV_per_atom": -0.684, "band_gap_with_spin_orbit_eV": 0.0, "states_at_fermi_level_with_spin_orbit_per_eV_per_atom": 0.31, "dimensions_of_bonding": 3, "is_polar": false, "nearest_neighbours_Å": {"Ga–Sn": 2.68, "Y–Ga": 2.92}, "neighbours": {"Y1": "2 Ga at 2.92 Å, 6 Sn at 3.13 to 3.43 Å and 1 Y at 3.66 Å", "Y2": "3 Ga (1 at 2.97 and 2 at 3.63 Å) and 7 Sn (5 at 3.16 to 3.19 and 2 at 3.62 Å)", "Ga": "3 Sn (2 at 2.68 and 1 at 2.73 Å) and 5 Y (2 at 2.92, 1 at 2.97 and 2 at 3.63 Å)", "Sn1": "2 Ga at 2.68 Å, 1 Sn at 2.87 Å and 6 Y at 3.18 to 3.62 Å", "Sn2": "1 Ga at 2.73 Å, 7 Y (1 at 3.13, 4 at 3.16 and 2 at 3.43 Å) and 1 Sn at 3.29 Å"}, "lowest_mixture_of_other_formulas": [{"formula": "YSn", "space_group": "Cmcm", "share_of_atoms": 0.4, "formation_energy_eV_per_atom": -0.853, "structure_is_by_analogy": true}, {"formula": "YGa2", "space_group": "P6/mmm", "share_of_atoms": 0.3, "formation_energy_eV_per_atom": -0.773, "structure_is_from": "the Materials Project"}, {"formula": "YSn2", "space_group": "Cmcm", "share_of_atoms": 0.3, "formation_energy_eV_per_atom": -0.639, "structure_is_from": "the Materials Project"}], "energy_above_that_mixture_meV_per_atom": 83}, "notes_on_the_results": {"notes": ["DFT reaches this structure both by itself and after a learned potential has taken the relaxation's first steps. No distortion of lower symmetry was looked for, except any that an order of spins or orbitals brings, so the crystal may be unstable against one.", "No lower state came from starting with parallel or opposed spins."]}, "run_times": {"relaxation_and_ground_state": ["The learned potential PET-MAD, first guess at the structure, which DFT may not use (10 atoms): 12 s on 4 vCPUs (AMD EPYC).", "r²SCAN single point, 6 runs (10 atoms): from 10 s (128 k-points, light settings) to 21 s (40 k-points, spin-polarised) on 4 vCPUs (AMD EPYC), summing to 81 s.", "r²SCAN single point, 9 runs: from 7 s (10 atoms, 135 k-points, spin-polarised, light settings) to 29 s (20 atoms, 90 k-points, spin-polarised, light settings) on 16 vCPUs, summing to 2.4 min.", "r²SCAN relaxation, 2 runs (10 atoms): 11 s (100 k-points, 6 steps) and 21 s (180 k-points, 9 steps) on 16 vCPUs (AMD EPYC).", "r²SCAN single point with band energies (10 atoms, 200 k-points, bands at 278 k-points): 15 s on 16 vCPUs (Intel Xeon).", "r²SCAN single point with density of states (10 atoms, 100 k-points, 800-point k-mesh for the density of states): 13 s on 16 vCPUs (AMD EPYC).", "r²SCAN+SOC single point with density of states (10 atoms, 100 k-points, 800-point k-mesh for the density of states): 41 s on 16 vCPUs (AMD EPYC).", "Together these used 71 vCPU-minutes."]}}